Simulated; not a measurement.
{"property": "binding of a point defect to a dislocation", "host": "InP", "host_structure": "zinc-blende", "dislocation": "Lomer edge dislocation", "burgers_vector": "1/2⟨110⟩, 4.18 Å long", "line": "⟨110⟩", "glide_plane": "{001}", "core": "In core", "form": "5/7 ring (rings as seen along the line)", "defect": "interstitial F", "series": ["Interstitials at the Lomer edge dislocation (In core) in InP, by defect", "Interstitial F at the dislocations of InP, by dislocation"], "definition": "The defect's energy in the perfect crystal less that at its best place found at the core, each over the same cell without it, so that a positive value means attraction. The defect is defined by the atoms added and removed, and may take any shape. The main value has the Fermi level at the middle of each method's own gap, and on each side the charge that HSE06 makes stable there, among those found. The cores' own bands keep their filling.", "cell": "A periodic cell of 560 atoms, 16.7 Å long along the line, has two straight dislocations of opposite sign. Each lies 21 Å from the nearest other, and the cell was strained to cancel its mean stress, except along the line. The two cores are chemically unlike, and can carry opposite charges, which shifts each one's electrostatic potential. One dislocation takes the defect.", "method": "Plane-wave PAW DFT in our DFT code, at 0 K, with no vibrations or spin–orbit coupling. Every run has a cutoff of 330 eV (the middle of its fade, and below the program's default for many elements) and Gaussian smearing of 0.01 eV. r²SCAN relaxed the structures, at its own lattice. The values in HSE06 and a dielectric-dependent r²SCAN hybrid (10.3% exact exchange, which is 1/ε∞ in r²SCAN) are single points on those. Each supercell's energy follows our DFT code's search for lower electronic states, magnetic ones included. The reference is a perfect supercell of 576 atoms with the same length along the line. Forces are under 0.02 eV/Å, at the k-point (¼, ¼, ¼). Charged cells have Kumagai and Oba's correction, with r²SCAN's static permittivity (a mean of 12.7), and the two cells are aligned by the potential at the atoms farthest from the cores. A charge counts only where our own test finds its carriers bound to the defect, and not spread through the cell or along a core. A carrier that only a hybrid's own relaxation would trap is missed.", "search": "At the core the learned potential PET-MAD made 94 relaxations, from unlike hollows and other places and from random leaps. At each charge of the main search another learned potential relaxed 74 starts. DFT relaxed 18 structures: the lowest of those, and at other charges its own lowest and some with a bond opened. The perfect crystal was searched likewise, with 6 in DFT.", "known_errors": "This kind of calculation missed its small check against measurements. In Si, r²SCAN binds neutral O 44% and neutral B 90% more strongly than measured, and neutral Au 53% more weakly, though measurements average over sites. A weaker check of sites, mostly against images of nitride alloys, passed with 9 of 10: in eight cases in GaN, AlN and diamond (four from one experiment) r²SCAN puts the solute on the observed side of the core, as its size alone would, and in GaN it picks the dislocation that gathers more Al, but not the one that gathers more Mg. Binding energies in other hosts, and the charge levels, are unchecked. In 15 repeats, a cell with 1.8 times the atoms changed r²SCAN's binding by 0.025 eV (3%) on average, and by up to 0.08 eV (20%) for a charged dopant in GaAs. In 5, a longer line changed it by 0.016 eV (1%) on average. In 29 random cases, two searches from different seeds, one twice as wide and neither with exchanges of atoms, gave main values within 0.05 eV in 25. For a vacancy and an interstitial in SiC they differed by 0.6 and 0.7 eV (19 and 66%). In 6 cases the energy at some charge differed by over 0.1 eV, so the other charges and the levels are less sure. On 67 bindings in 14 semiconductors, r²SCAN in VASP differed by 0.024 eV (2%) on average, and at most by 0.18 eV (43%), for Cu in InP. That leaves out five in which VASP ended in another spin state, and those in which it gave no value. In 58 tests of r²SCAN, PBEsol and RPBE on small cells, these settings gave forces within 0.5% of those at 600 eV with the default cores.", "doubts": ["A charged defect's binding here includes the electrostatic potential of a charged line, which depends on the distance to the other core, and in a real crystal on its screening.", "Some of these results are doubtful; see the notes after them."], "charge": {"at_the_core": 1, "in_the_perfect_crystal": -1}, "binding_energy_eV": {"r²SCAN": 1.56, "HSE06": 1.91, "dielectric-dependent r²SCAN hybrid": 1.68}, "agreement": "All find attraction. They span 0.35 eV, or 20% of their mean size.", "by_charge": {"+3": {"r²SCAN at the core": "2 In at 2.12 Å, 0.0 μB, but not stable while the clean core is neutral, so the core itself may hold these carriers", "r²SCAN in the perfect crystal": "not calculated"}, "+2": {"r²SCAN at the core": "2 In at 2.12 Å, 1.0 μB, but not stable while the clean core is neutral, so the core itself may hold these carriers", "r²SCAN in the perfect crystal": "not calculated"}, "+1": {"r²SCAN at the core": "2 In at 2.12 Å, 0.0 μB", "r²SCAN in the perfect crystal": "1 P at 1.68 Å, 0.0 μB", "binding_eV": {"r²SCAN": 2.6, "HSE06": 2.5}}, "0": {"r²SCAN at the core": "4 In at 2.39–2.63 Å, 1.0 μB, and metastable, as freeing carriers to a band gains 0.68 eV", "r²SCAN in the perfect crystal": "leaves holes in a band"}, "−1": {"r²SCAN at the core": "4 In at 2.38–2.63 Å, 0.0 μB, and metastable, as freeing carriers to a band gains 0.16 eV", "r²SCAN in the perfect crystal": "4 In at 2.41 Å, 0.0 μB"}, "−3": {"r²SCAN at the core": "leaves electrons in a band", "r²SCAN in the perfect crystal": "not calculated"}}, "charge_levels": {"about": "Transitions between the charges that count, in eV above the perfect crystal's valence edge, so with no shallow, hydrogen-like ones. HSE06 has only the charges that r²SCAN makes stable, or nearly so, in or near its gap, at the core or in the crystal. The core's are given only within the window in which the clean core stays neutral, as judged by the clean array's bands and by opening a bond to trap two carriers.", "r²SCAN": {"crystal's_gap": 1.03, "in_the_perfect_crystal": "none found", "window": [0.37, 0.61], "at_the_core": "none found", "binding_eV_with_the_Fermi_level_at_the_window's_ends": [1.85, 1.37]}, "HSE06": {"crystal's_gap": 1.36, "in_the_perfect_crystal": {"+1/−1": 0.38}, "window": [0.59, 0.91], "at_the_core": "none found", "binding_eV_with_the_Fermi_level_at_the_window's_ends": [2.08, 1.44]}}, "by_place": {"about": "r²SCAN's binding at each unlike place that it relaxed, with the charge −1 there and in the perfect crystal. It leaves out 3 where the defect didn't hold that charge or the other dislocation changed, which may be lower. ", "columns": ["x from the core's middle (Å)", "y", "the clean site's volume (% over the crystal's)", "nearest atoms", "binding (eV)"], "rows": [[-2.2, 2.6, 6.9, "4 In at 2.38–2.63 Å", 0.37], [-0.6, -0.4, 7.5, "3 In at 2.15–2.66 Å", -0.13]]}, "structures_in_r²SCAN": {"about": "Of the main states. Atoms are given in Å from the guest, with z along the line, and at the core y normal to {001}. The crystal's nearest neighbours are 2.56 Å apart. An interstitial's clean site is the six nearest atoms of the clean cell. A Löwdin charge depends on its basis, and suits only a comparison of the two places.", "clean_core": {"period_ang": 4.18, "in_8.35_ang_of_line": {"rings_of_3_4_5_or_7_atoms": {"5": 4, "7": 4}, "atoms_without_their_four_usual_neighbours": {"In bonded to 1 In and 3 P": 4}}, "shortest_and_longest_bonds_ang": {"In–P": [2.47, 2.79], "In–In": [2.74, 2.74]}, "least_and_greatest_bond_angle_deg": [99, 133]}, "at_the_core": {"ang_from_the_core's_middle": 1.2, "side": "the extra half-plane's (compressed)", "clean_site's_Voronoi_volume_percent_over_the_crystal's": 0.4, "electron's_potential_energy_at_the_clean_site_over_the_far_atoms'_eV": 0.65, "nearest_atoms": "2 In at 2.12 Å", "host_atoms_that_moved_over_0.3_bonds": 0, "Lowdin_charge_e": -0.51, "moment_added_to_the_cell_muB": 0.0, "charge_correction_eV": 0.06, "atoms": ["F 0.00 0.00 0.00", "In -1.87 -1.00 0.00", "In 1.87 -1.00 0.00", "P 3.24 1.07 0.00", "P -3.24 1.07 0.00", "P -1.93 -2.23 -2.16", "P 1.93 -2.23 2.16", "P 1.93 -2.23 -2.16", "P -1.93 -2.23 2.16", "In -2.52 2.40 -2.09", "In 2.52 2.40 -2.10", "In 2.52 2.40 2.10", "In -2.52 2.40 2.10", "P 0.00 3.60 -2.09", "P 0.00 3.60 2.09", "In 0.00 -3.79 -2.07", "In 0.00 -3.79 2.07", "In -1.37 -0.79 -4.22", "In 1.37 -0.79 -4.22", "In 1.37 -0.79 4.22", "In -1.37 -0.79 4.22"]}, "in_the_perfect_crystal": {"nearest_atoms": "4 In at 2.41 Å", "host_atoms_that_moved_over_0.3_bonds": 0, "Lowdin_charge_e": -0.54, "moment_added_to_the_cell_muB": 0.0, "charge_correction_eV": 0.06, "atoms": ["F 0.00 0.00 0.00", "In 0.00 2.41 0.00", "In -2.27 -0.80 0.00", "In 1.14 -0.80 -1.97", "In 1.14 -0.81 1.97", "P 1.24 1.75 2.15", "P -1.24 -1.75 -2.15", "P 1.24 1.75 -2.15", "P -1.24 -1.75 2.15", "P 2.48 -1.75 0.00", "P -2.48 1.75 0.00"]}}, "notes_on_the_results": {"doubts": ["So whatever happens over about 5 Å from a core may owe more to the cell than to a lone dislocation."]}, "run_times": ["r²SCAN relaxation of the host alone in the dipole's cell, with a search for lower electronic states, in our DFT code (560 atoms): 52 s on one H200.", "a search of a defect's sites and shapes, with the learned potential PET-MAD, 2 runs (560 to 576 atoms): 221 to 284 s each on 16 vCPUs (Intel Xeon).", "r²SCAN relaxation of the defect in the dipole's cell, with a search for lower electronic states, in our DFT code, 18 runs (561 atoms): 45 to 133 s each on one H100.", "relaxations with a learned potential, and not DFT, 11 runs (561 to 577 atoms): 7 to 20 s each on one shared H100.", "r²SCAN relaxation of the host after the guest has left, in the dipole's cell, with a search for lower electronic states, in our DFT code (560 atoms): 68 s on one H100.", "HSE06 single point of the defect in the dipole's cell, with a search for lower electronic states, in our DFT code, 4 runs (561 atoms): 116 to 125 s each on one H100.", "HSE06 single point of the host alone in the dipole's cell, with a search for lower electronic states, in our DFT code (560 atoms): 99 s on one H200.", "r²SCAN relaxation of carriers that the clean core traps, in the dipole's cell, with a search for lower electronic states, in our DFT code (560 atoms): 52 s on one H200.", "HSE06 single point of carriers that the clean core traps, in the dipole's cell, with a search for lower electronic states, in our DFT code (560 atoms): 107 s on one H100.", "r²SCAN relaxation of carriers that the clean core traps, in the dipole's cell, with a search for lower electronic states, in our DFT code (560 atoms): 63 s on one H100.", "dielectric-dependent r²SCAN hybrid single point of the defect in the dipole's cell, with a search for lower electronic states, in our DFT code (561 atoms): 142 s on one H100.", "dielectric-dependent r²SCAN hybrid single point of the host alone in the dipole's cell, with a search for lower electronic states, in our DFT code (560 atoms): 132 s on one H200.", "r²SCAN relaxation of the host alone in the perfect supercell, with a search for lower electronic states, in our DFT code (576 atoms): 46 s on one H100.", "r²SCAN relaxation of the defect in the perfect supercell, with a search for lower electronic states, in our DFT code, 6 runs (577 atoms): 50 to 100 s each on one H100.", "HSE06 single point of the defect in the perfect supercell, with a search for lower electronic states, in our DFT code, 2 runs (577 atoms): 124 to 135 s each on one H100.", "HSE06 single point of the host alone in the perfect supercell, with a search for lower electronic states, in our DFT code (576 atoms): 111 s on one H200.", "dielectric-dependent r²SCAN hybrid single point of the defect in the perfect supercell, with a search for lower electronic states, in our DFT code (577 atoms): 168 s on one H100.", "dielectric-dependent r²SCAN hybrid single point of the host alone in the perfect supercell, with a search for lower electronic states, in our DFT code (576 atoms): 148 s on one H200."]}